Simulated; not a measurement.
{"formula": "Hf3Co2RhGa3", "space_group": "P-62m", "property": "magnetic ground state among collinear orders", "method": {"name": "r²SCAN", "program": "dft", "known_error": "On metals of V to Ni other than oxides and halides in our tests, it told rightly whether a magnet has a net moment or is an antiferromagnet in 82 of 96, made strong magnets' net moments 14% too large on average, and gave moments to 13 of 22 that have no magnetic order. Its competing phases and elements may have used any of our builds. Put on one zero, their energies agreed within 0.13 meV per atom in nine of ten, but about one magnetic run in fifty ended in another state."}, "notes": ["The moments are spins alone, and a site's is that within a sphere whose radius is about 0.4 of its atom's shortest bond.", "The values with spin–orbit coupling rest on a further run, with no atom moved and the spins started along c. All the others leave it out.", "r²SCAN puts the magnetic metals Cr, Fe and Co too low in energy beside many of their compounds, so one that has been made can seem unstable, most of all where that element is among its competing phases.", "Plain r²SCAN's moments in the antiferromagnetic metals that we tested were about right where the measured ones are large, but 1 to 2 μB too high where those are about 2 μB or less. Plain r²SCAN also gives moments, small or large, to many metals that have no magnetic order."], "caution": "Some of these results are doubtful; see the notes after them.", "structure": {"cell": {"a": 7.038, "c": 3.276}, "sites": [["Hf", "3f", 0.3992, 0, 0], ["Co", "2d", "1/3", "2/3", 0.5], ["Rh", "1a", 0, 0, 0], ["Ga", "3g", 0.722, 0, 0.5]], "relaxed_in": "r²SCAN", "starting_structure": "a calculated one from the Open Quantum Materials Database"}, "values": {"magnetic_order": "antiferromagnetic", "kind_of_order_is_decided_in_this_method": true, "net_moment_μB_per_formula_unit": 0.0, "site_moments_μB": {"Co": [0.95, -0.95]}, "with_spin_orbit": {"sizes_of_spin_moments_μB": {"Co": 0.95}}, "without_it_on_the_same_k_points": {"sizes_of_spin_moments_μB": {"Co": 0.96}}, "list_of_orders": [{"order": "the ground state's order (spins opposed in none of the Co–Co pairs at 3.25 Å and all at 4.08 Å)", "energy_meV_per_magnetic_atom": -26}, {"order": "spins opposed in none of the Co–Co pairs at 3.25 Å and 2/3 at 4.08 Å", "energy_meV_per_magnetic_atom": -16.3}, {"order": "spins opposed in none of the Co–Co pairs at 3.25 Å and 1/3 at 4.08 Å (0.8 μB on Co)", "energy_meV_per_magnetic_atom": -3.6}, {"order": "parallel spins (0.7 μB on Co)", "energy_meV_per_magnetic_atom": 0}]}, "ground_state": {"method": "r²SCAN", "program": "dft", "energy_above_hull_meV_per_atom": 5}, "notes_on_the_results": {"notes": ["By their coarse meshes of k-points, the list's energies can be several meV off.", "Spins are parallel out to 3.28 Å, and opposed in all of the Co–Co pairs at 4.06 Å and in all at 5.22 Å. The spins form alternating (100) layers, 2.0 to 4.1 Å apart.", "This is the lowest state found from 11 collinear starts. The list's distances and energies, per Co, are from rougher runs with fewer k-points, on the structure relaxed from parallel spins. With the two compared states relaxed and with the full k-points, this state lies 26 meV per Co below parallel spins. The list leaves out further states, from +39 up."]}}